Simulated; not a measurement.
{"formula": "NiCoS4", "space_group": "P2_1/c", "property": "a calculation that gave no result", "of": {"calculation": "magnetocrystalline anisotropy", "settings": {"functional": "r2SCAN", "self-consistent": false}}, "method": {"name": "magnetocrystalline anisotropy, for the crystal as relaxed in r²SCAN", "program": "dft"}, "notes": ["The remaining notes are on the crystal's structure and ground state.", "Without a U, r²SCAN can turn an insulating sulfide or selenide with moments into a metal, as r²SCAN did GaV₄S₈ in our tests, though most such metals had no gap in HSE06 either.", "r²SCAN can give a metal moments that are too large, or that the real one lacks, and can choose the wrong order."], "structure": {"cell": {"a": 5.561, "b": 5.623, "c": 5.642, "beta": 90.38}, "sites": [["Ni", "2a", 0, 0, 0], ["Co", "2d", 0.5, 0, 0.5], ["S", "4e", 0.1148, 0.103, 0.3972], ["S", "4e", 0.3987, 0.6109, 0.3907]], "relaxed_in": "r²SCAN", "starting_structure": "a calculated one from the Materials Project"}, "ground_state": {"method": "r²SCAN", "program": "dft", "energy_above_hull_meV_per_atom": 7, "magnetic_order": "ferrimagnetic"}, "notes_on_the_results": {"notes": ["The anisotropy is not settled, since the spins' response to spin–orbit coupling comes out unstable. An unstable response may be the method's fault, or the calculated collinear order may be no minimum."]}, "run_times": {"this_calculation": ["r²SCAN single point with force-theorem magnetic anisotropy, stopped by an error, 3 runs (12 atoms, 224 k-points, spin-polarised): 71 s to 3.4 min each on 16 vCPUs (AMD EPYC), summing to 6.0 min."]}}